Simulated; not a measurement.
{"formula": "Ta4NbMo5", "space_group": "P4/mmm", "property": "optical response and colour of a metal", "method": {"name": "r²SCAN", "program": "dft", "known_error": "In our tests on 21 metals, its reflectance near 633 nm missed the measured one by 4 percentage points in the median, but by 19 to 28 in copper, TiN and AuAl₂, and in an earlier test by 38 in VN."}, "notes": ["The spectrum is that of independent particles, without local fields or spin–orbit coupling. The free electrons' damping isn't calculated, but taken as 0.1 eV. The transitions between bands are smeared by 0.1 eV, and their lifetimes, which would smooth peaks and dips, are left out.", "A reflectance is a flat surface's at normal incidence, and the colour is that of its mirror reflection in daylight. They and ε are means over polarisations. The film is free-standing and has that mean ε, and the sunlight is AM1.5G. The sphere is far smaller than the wavelength, and a value for a range is a mean over photon energy. The dip is the lowest clear local minimum from 390 to 750 nm, and its place is only rough.", "The lowest plasmon is taken as the first energy at which ε₁ rises through zero with an ε₂ under 2, or under 5 if that zero is sharp. The strongest peak of energy loss can lie far higher. Over 8 eV ε₁ often grazes zero, so the plasmon can be many eV wide, and another zero could have counted. Its energy hasn't been tested against measurement."], "structure": {"cell": {"a": 3.215, "c": 16.088}, "sites": [["Ta", "2g", 0, 0, 0.2002], ["Ta", "2g", 0, 0, 0.4], ["Nb", "1a", 0, 0, 0], ["Mo", "1d", 0.5, 0.5, 0.5], ["Mo", "2h", 0.5, 0.5, 0.0999], ["Mo", "2h", 0.5, 0.5, 0.3]], "relaxed_in": "r²SCAN", "starting_structure": "a calculated one from the Alexandria database"}, "values": {"unscreened_plasma_energy_of_free_electrons_eV": 7.84, "least_unscreened_plasma_energy_over_polarisations_eV": 7.54, "polarisation_of_plasmon_and_onset": "none, as they are those of the mean ε", "lowest_plasmon_eV": 11.34, "interband_onset_eV": null, "reflectance_percent": {"450 nm": 51, "550 nm": 51, "633 nm": 55, "650 nm": 56}, "permittivity_at_633_nm": {"ε1": -3.1, "ε2": 17}, "dip_in_reflectance": {"wavelength_nm": 490, "reflectance_percent": 49}, "interband_ε2": {"0.5 eV": 46, "0.75 eV": 32, "1 eV": 28, "1.25 eV": 29, "1.5 eV": 20, "2 eV": 16, "3 eV": 20, "5 eV": 19}, "plasmonic_quality_−ε1/ε2_at_633_nm": 0.19, "colour_CIELAB": {"L*": 77, "a*": 3, "b*": 1, "C*": 3}, "sunlight_absorbed_by_an_opaque_piece_percent": 33, "daylight_through_a_10_nm_film_percent": 25, "width_of_hyperbolic_range_eV": 0.0, "absorption_of_a_small_sphere_in_water_um2_per_um3": {"400 to 700 nm": 13, "700 to 1350 nm": 4.1}, "mean_interband_ε2_from_800_to_2500_nm": 30}, "ground_state": {"method": "r²SCAN", "program": "dft", "energy_above_hull_meV_per_atom": 3, "magnetic_order": "none"}, "notes_on_the_results": {"notes": ["The free electrons' plasma energy is 7.84 eV (8.0 across c and 7.5 along c). The mean ε₁ first rises through zero at 2.16 eV, but with an ε₂ of 17 that is too damped to count as a plasmon. The lowest zero that is sharp, or has little loss, is the plasmon at 11.34 eV.", "Up to 8 eV, the mean ε₂ of the transitions between bands has a local peak of 24 at 4.2 eV. It is already over 1 at 0.3 eV, the lowest energy that is looked at, so no onset is given. A clear window, in which it stays under 1 just above the plasmon, is looked for only where the plasmon lies under 5 eV.", "The absorption of a small sphere of it in water has no strong, clear peak between 0.5 and 5 eV, but rises to 28 μm² per μm³ by 5 eV. The sphere's plasmon needs ε₁ near −3.5 and a small ε₂."]}, "run_times": {"this_property": ["r²SCAN single point with independent-particle optics (10 atoms, 392 k-points, 170 bands, k·p interpolation between the k-points): 3.8 min on 4 vCPUs (AMD EPYC)."]}}